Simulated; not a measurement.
{"formula": "La2PdAu", "space_group": "Amm2", "property": "Bader charges", "method": {"name": "r²SCAN, with Bader's analysis of the density", "program": "our DFT code", "known_error": "In our tests on over 100 crystals, our DFT code's and VASP's mean charges of an element differed by 0.01 e in the median, and by about 0.3 e at most, in perchlorates, where our DFT code's match a calculation with all the electrons."}, "notes": ["A Bader charge is not an oxidation state: in a salt it's usually smaller, and in an alloy it also counts how the atoms share the space.", "Our own script averages the atoms' charges, and gives any maximum of the density on a bond between two like atoms of a non-metal or metalloid to those atoms.", "Electrons between the atoms, as in an electride, count as an atom's unless the density has a maximum there.", "The values leave out spin–orbit coupling."], "values": {"mean_charges_e": {"La": 1.44, "Pd": -1.37, "Au": -1.51}, "mean_basin_volumes_Å3": {"La": 23.7, "Pd": 28.8, "Au": 30.8}}, "structure": {"cell": {"a": 4.72, "b": 4.003, "c": 11.325}, "sites": [["La", "2a", 0, 0, 0], ["La", "2b", 0.5, 0, 0.2698], ["Pd", "2a", 0, 0, 0.7226], ["Au", "2b", 0.5, 0, 0.5493]], "relaxed_in": "r²SCAN", "starting_structure": "a calculated one from the Open Quantum Materials Database"}, "ground_state": {"method": "r²SCAN", "program": "our DFT code", "energy_above_hull_meV_per_atom": 8, "magnetic_order": "none"}, "run_times": {"this_property": ["Our DFT code, r²SCAN single point with Bader charges (4 atoms, 1,920 k-points): 52 s on 4 vCPUs (AMD EPYC)."]}}